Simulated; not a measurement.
{"formula": "Sr2PtCu3Sb4", "space_group": "P-4m2", "property": "relaxed structure and formation energy", "method": {"name": "r²SCAN", "program": "dft", "known_error": "On compounds other than oxides and halides in our tests, it missed measured formation enthalpies by 0.06 eV per atom and volumes by 1.6% on average. Its competing phases and elements may have used any of our builds. Put on one zero, their energies agreed within 0.13 meV per atom in nine of ten, but about one magnetic run in fifty ended in another state."}, "notes": ["A learned potential took the relaxation's first steps, and DFT finished it. No distortion of lower symmetry was looked for, except any that an order of spins or orbitals brings, so the crystal may be unstable against one.", "The values with spin–orbit coupling rest on a further run, with no atom moved. All the others leave it out.", "The hull is built from a list of measured and predicted phases of these elements, in the same method. Most of those were relaxed by a learned potential and then loosely by DFT, which in a few left the potential's cell as it was.", "In our tests the cohesive energies of 22 transition metals missed by 0.4 eV per atom on average, and a compound carries its elements' errors in proportion.", "The states at the Fermi level are averaged over about 0.1 eV.", "A label such as Cu1 counts that element's sites, in the structure's order.", "The formation energy is relative to fcc Sr (ferromagnetic in r²SCAN, unlike the real metal; the moments lower that metal by about 8 meV per Sr atom), fcc Pt, fcc Cu and rhombohedral Sb.", "Our list of phases has no other structure of this formula, so none was compared."], "structure": {"cell": {"a": 4.63, "c": 10.571}, "sites": [["Sr", "2g", 0, 0.5, 0.2386], ["Pt", "1a", 0, 0, 0], ["Cu", "1b", 0.5, 0.5, 0], ["Cu", "2g", 0, 0.5, 0.6283], ["Sb", "1c", 0.5, 0.5, 0.5], ["Sb", "1d", 0, 0, 0.5], ["Sb", "2g", 0, 0.5, 0.8712]], "relaxed_in": "r²SCAN", "before_relaxation": {"source": "a calculated one from the Alexandria database", "space_group": "P-4m2", "cell": {"a": 4.651, "c": 10.712}, "sites": [["Sr", "2g", 0, 0.5, 0.239], ["Pt", "1a", 0, 0, 0], ["Cu", "1b", 0.5, 0.5, 0], ["Cu", "2g", 0, 0.5, 0.6303], ["Sb", "1c", 0.5, 0.5, 0.5], ["Sb", "1d", 0, 0, 0.5], ["Sb", "2g", 0, 0.5, 0.8709]]}}, "values": {"formation_energy_eV_per_atom": -0.561, "energy_above_hull_meV_per_atom": 99, "cohesive_energy_eV_per_atom": 3.67, "band_gap_eV": 0.0, "states_at_fermi_level_per_eV_per_atom": 0.37, "unenhanced_sommerfeld_coefficient_mJ_per_K2_per_mol_of_atoms": 0.86, "density_g_per_cm3": 7.68, "volume_Å3_per_atom": 22.66, "magnetic_order": "none", "formation_energy_with_spin_orbit_eV_per_atom": -0.551, "band_gap_with_spin_orbit_eV": 0.0, "states_at_fermi_level_with_spin_orbit_per_eV_per_atom": 0.35, "dimensions_of_bonding": 3, "is_polar": false, "nearest_neighbours_Å": {"Cu–Sb": 2.57, "Pt–Sb": 2.69, "Sr–Pt": 3.42}, "neighbours": {"Sr": "2 Pt at 3.42 Å, 6 Cu (2 at 3.42 and 4 at 3.56 Å) and 8 Sb (4 at 3.47 and 4 at 3.60 Å) [1 more Sb at 3.88 Å]", "Pt": "4 Sb at 2.69 Å, 4 Cu at 3.27 Å and 4 Sr at 3.42 Å", "Cu1": "4 Sb at 2.69 Å, 4 Pt at 3.27 Å and 4 Sr at 3.42 Å", "Cu2": "5 Sb (1 at 2.57 and 4 at 2.68 Å) and 4 Sr at 3.56 Å", "Sb1 and Sb2": "4 Cu at 2.68 Å, 4 Sb at 3.27 Å and 4 Sr at 3.60 Å [distorted cuboctahedron]", "Sb3": "3 Cu (1 at 2.57 and 2 at 2.69 Å), 2 Pt at 2.69 Å and 4 Sr at 3.47 Å [1 more Sr at 3.88 Å]"}, "lowest_mixture_of_other_formulas": [{"formula": "SrCuSb", "space_group": "P6_3/mmc", "share_of_atoms": 0.6, "formation_energy_eV_per_atom": -0.835, "structure_is_from": "the Materials Project"}, {"formula": "PtSb2", "space_group": "Pa-3", "share_of_atoms": 0.3, "formation_energy_eV_per_atom": -0.53, "structure_is_from": "the Materials Project"}, {"formula": "Cu", "share_of_atoms": 0.1}], "energy_above_that_mixture_meV_per_atom": 99}, "notes_on_the_results": {"notes": ["No lower state came from starting with parallel spins."]}, "run_times": {"relaxation_and_ground_state": ["The learned potential PET-MAD, first guess at the structure, which DFT may not use (10 atoms): 16 s on 4 vCPUs (AMD EPYC).", "r²SCAN single point, 5 runs (10 atoms): from 19 s (144 k-points, light settings) to 49 s (144 k-points, spin-polarised, light settings) on 4 vCPUs (Intel Xeon), summing to 2.6 min.", "r²SCAN relaxation (10 atoms, 192 k-points, 4 steps): 12 s on 16 vCPUs (Intel Xeon).", "r²SCAN single point with band energies (10 atoms, 196 k-points, bands at 121 k-points): 23 s on 16 vCPUs (Intel Xeon).", "r²SCAN single point with density of states (10 atoms, 147 k-points, 1,176-point k-mesh for the density of states): 33 s on 16 vCPUs (Intel Xeon).", "r²SCAN+SOC single point with density of states (10 atoms, 147 k-points, 1,176-point k-mesh for the density of states): 1.9 min on 16 vCPUs (Intel Xeon).", "Together these used 60 vCPU-minutes."]}}